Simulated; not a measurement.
{"material": "amorphous SiO₂/largely crystalline HfO₂ with an oxide layer of 75% Ta and 25% B", "family": "dipole layers between amorphous silica and largely crystalline hafnia", "design": {"dopant": "Ta", "codopant": "B", "share": 25}, "added_cations_1e14_per_cm2": {"B": 1.81, "Ta": 5.44}, "method": "Learned potentials made this structure. NEP89 quenched the two films, and PET-MAD relaxed them, and then, with every mass set to 25 u, melted the middle of the stack at 5000 K, held it at 3200 K for 4.5 ps, cooled it to 1400 K in 9 ps and then to 100 K, and relaxed it. r²SCAN at 500 eV (PAW, Γ point, dipole correction) then relaxed it for up to 12 steps, towards 0.12 eV/Å. Atoms tagged 0 stayed where the potentials put them, and those tagged 2 moved as one body. The undoped stacks' and crystalline oxides' values were calculated beforehand in the DFT code, with the same PAW files. A threshold shift is the vacuum step of a blank, which is the same stack with a layer of HfO₂, less this stack's.", "check_against_measurements": "This method missed its check: for six elements, differences between mean shifts were 0.32 V off, where 0.25 was allowed and predicting no change gives 0.44. That supports a large change's direction, and not its size. The other quantities are unchecked.", "limits": "There is no silicon channel, gate metal or fixed charge, and the layer was put at the interface by hand. The potentials have no explicit long-range electrostatics. PET-MAD's energies favour large dipoles more than r²SCAN's do, so it probably exaggerates differences between layers. The slab's free faces can set its gap. The melt's height is fixed by an assumed volume for each oxide, which the added thickness mostly repeats.", "note": "This is one small glass. Its step scatters from glass to glass by 0.6 to 1.2 V, depending on the layer, so only the mean of many is a prediction. A state's shares are as the DFT code divides it among the atoms, and another division would give other shares.", "zero_of_the_shifts": "The blank only adds HfO₂ to HfO₂, which should shift nothing, yet its vacuum step lies 0.26 ± 0.05 V from that of the stack with no layer, for an unknown cause. So the zero of these shifts is unsure by about that much, and those from the blank were mostly more negative than the measured ones. This layer's mean shift is negative from the blank and positive from the stack with no layer, so the calculation doesn't show which way it moves a threshold.", "threshold_shift_of_all_cells_V": {"mean": -0.189, "standard_error": 0.071, "cells": 127, "mean_from_the_stack_with_no_layer": 0.075}, "r2SCAN": {"vacuum_step_hafnia_less_silica_eV": -1.349, "slab_gap_eV": 3.821, "highest_filled_state_shares": {"Si": 0.0, "O": 0.95, "Hf": 0.04, "Ta": 0.01, "B": 0.0}, "lowest_empty_state_shares": {"Si": 0.0, "O": 0.37, "Hf": 0.09, "Ta": 0.53, "B": 0.0}, "threshold_shift_V": -0.483, "largest_force_left_eV_per_angstrom": 0.076, "dopants": {"B": {"effective_coordination_number": 2.93, "oxygen_bond_angstrom": 1.372, "share_of_its_oxygens_on_Si": 0.17, "share_of_its_oxygens_on_Hf": 0.5}, "Ta": {"effective_coordination_number": 5.24, "oxygen_bond_angstrom": 1.947, "share_of_its_oxygens_on_Si": 0.35, "share_of_its_oxygens_on_Hf": 0.54}}, "Si_O_Si_bridges": 42, "oxygens_on_one_Si": 12, "O_O_bonds": 0}, "structure_from_the_learned_potentials": {"cell_angstrom": [10.5, 10.5, 30.0], "elements": "Si O O O O Si O Si O O O O O O O O Si O O O O Si Si O Si Si Si Si O O O O O O O O O Si O O O Si Si O O O Si O Si Si Si Si O O Si O O O O O O O Si Si O O Si Si O Si O O Hf O O O Hf O O Hf O Hf Hf Hf O O O Hf Hf Hf O O O O O O O O O O O Hf O Hf Hf O O O Hf Hf O Hf O Hf O O O O O Hf Hf O O O O O Hf O O O O Hf Hf O Hf O O O O O O O Hf Hf O O Ta O O Ta O O O O B O O O O O O Ta Ta O Ta Ta O O B O", "tags": "11111001100110100000000001110111011111111100100110011011011010110000000121211111112121121212121212212222112111111121222221222111221221112222122211111111111111111111111111", "positions_angstrom": [[2.541, 9.692, 11.201], [6.113, 3.808, 11.79], [0.35, 3.794, 19.515], [1.417, 10.459, 10.326], [3.929, 10.289, 10.628], [8.188, 0.898, 7.057], [1.486, 5.811, 5.408], [7.188, 9.051, 13.366], [1.96, 5.65, 12.364], [5.612, 6.841, 7.405], [10.018, 4.666, 8.667], [8.51, 3.455, 10.505], [9.743, 6.088, 14.116], [2.063, 1.444, 8.028], [5.767, 10.313, 20.394], [3.98, 1.221, 6.079], [5.26, 0.381, 6.65], [0.76, 6.857, 7.723], [5.217, 0.581, 8.251], [10.128, 4.132, 6.161], [8.543, 2.496, 7.384], [6.962, 6.324, 8.203], [1.515, 7.2, 6.317], [6.756, 0.891, 6.245], [4.861, 9.972, 9.359], [1.364, 6.724, 11.311], [9.925, 2.629, 10.679], [1.931, 4.024, 12.209], [9.312, 0.175, 6.083], [7.034, 9.126, 15.022], [8.122, 5.484, 12.035], [2.216, 8.102, 11.191], [3.102, 7.544, 6.531], [2.496, 10.106, 12.788], [3.489, 3.571, 12.032], [7.728, 10.418, 12.73], [6.272, 9.438, 9.974], [0.514, 6.563, 15.053], [5.617, 8.729, 13.069], [9.557, 1.428, 11.706], [6.789, 5.437, 9.653], [4.912, 3.43, 12.87], [1.259, 4.335, 6.122], [4.125, 8.691, 8.666], [1.573, 5.902, 9.93], [7.865, 5.227, 7.338], [2.407, 1.551, 6.398], [8.848, 9.441, 10.564], [9.102, 6.576, 12.696], [0.943, 5.465, 8.544], [9.067, 4.085, 7.416], [7.757, 9.188, 9.38], [0.763, 3.474, 11.163], [0.387, 9.993, 7.947], [9.105, 10.396, 11.868], [1.399, 3.477, 13.607], [1.448, 0.438, 5.702], [4.942, 4.378, 14.211], [4.928, 1.916, 13.517], [7.754, 7.709, 8.636], [10.375, 1.799, 9.339], [8.077, 10.421, 8.402], [7.347, 4.547, 10.96], [4.444, 1.401, 15.025], [0.643, 8.482, 5.765], [5.111, 9.277, 6.326], [0.287, 9.986, 6.324], [4.492, 8.036, 7.209], [2.027, 2.975, 5.664], [0.948, 0.635, 8.948], [1.867, 4.512, 7.625], [5.562, 8.452, 16.888], [8.388, 9.696, 23.053], [8.276, 6.099, 20.932], [4.507, 9.689, 24.54], [1.126, 3.086, 17.176], [0.348, 0.414, 20.816], [5.648, 2.147, 19.152], [8.529, 9.741, 20.931], [5.915, 6.578, 18.155], [1.732, 9.705, 15.933], [5.264, 8.335, 20.562], [0.553, 0.934, 24.15], [3.521, 9.233, 17.167], [7.272, 0.947, 22.77], [1.802, 8.692, 18.176], [9.353, 9.351, 15.875], [5.804, 0.942, 24.164], [0.741, 5.404, 17.664], [3.145, 6.18, 23.059], [0.503, 8.981, 20.531], [1.698, 9.682, 24.578], [5.484, 6.19, 20.354], [4.507, 6.184, 24.541], [3.82, 0.335, 18.183], [1.699, 6.179, 24.578], [2.958, 2.01, 15.324], [6.952, 6.196, 24.592], [1.702, 2.681, 24.577], [2.524, 5.143, 18.549], [4.557, 4.439, 22.576], [0.555, 7.932, 24.155], [4.553, 0.937, 22.578], [0.554, 4.432, 24.154], [6.348, 3.223, 17.306], [4.134, 7.881, 18.904], [4.51, 2.691, 24.533], [7.598, 2.806, 20.938], [2.145, 4.373, 20.291], [9.099, 7.905, 20.187], [1.888, 1.059, 19.945], [2.047, 7.816, 19.975], [9.465, 4.374, 17.34], [4.001, 0.995, 20.003], [9.8, 0.946, 22.566], [6.785, 4.781, 18.66], [9.804, 7.941, 22.571], [4.557, 7.932, 22.581], [9.757, 9.696, 24.524], [5.804, 4.442, 24.166], [8.39, 6.195, 23.059], [2.729, 6.187, 20.997], [7.275, 7.944, 22.774], [6.953, 2.693, 24.586], [6.95, 9.693, 24.583], [6.973, 7.977, 19.42], [6.838, 4.708, 20.633], [9.522, 1.433, 19.815], [2.026, 0.932, 22.762], [9.758, 6.19, 24.532], [3.329, 9.422, 20.887], [8.388, 2.696, 23.055], [3.143, 9.683, 23.061], [0.06, 0.732, 17.604], [7.33, 1.053, 19.712], [9.323, 8.722, 18.333], [9.802, 4.444, 22.57], [2.031, 7.931, 22.769], [7.275, 4.449, 22.775], [2.027, 4.432, 22.764], [3.327, 2.88, 20.865], [9.76, 2.692, 24.526], [5.806, 7.939, 24.168], [3.143, 2.684, 23.056], [3.468, 7.799, 15.562], [5.742, 6.502, 14.771], [1.134, 9.742, 14.018], [8.107, 2.352, 18.057], [0.359, 6.679, 19.414], [7.707, 8.898, 16.948], [1.26, 5.219, 15.628], [8.175, 7.863, 12.963], [10.252, 9.664, 12.753], [0.236, 7.177, 16.571], [8.891, 3.868, 16.113], [1.118, 7.815, 14.182], [5.259, 5.045, 16.569], [7.588, 7.022, 17.14], [9.723, 3.112, 15.363], [7.583, 3.968, 15.915], [10.293, 6.943, 11.636], [10.039, 2.533, 18.263], [0.227, 9.423, 17.164], [7.31, 10.379, 17.986], [5.097, 8.272, 14.893], [1.143, 2.665, 15.244], [5.456, 1.981, 16.124], [4.375, 10.255, 15.245], [5.318, 5.26, 15.193], [0.58, 0.989, 14.575]]}, "structure_after_r2SCAN": {"cell_angstrom": [10.5, 10.5, 30.0], "elements": "Si O O O O Si O Si O O O O O O O O Si O O O O Si Si O Si Si Si Si O O O O O O O O O Si O O O Si Si O O O Si O Si Si Si Si O O Si O O O O O O O Si Si O O Si Si O Si O O Hf O O O Hf O O Hf O Hf Hf Hf O O O Hf Hf Hf O O O O O O O O O O O Hf O Hf Hf O O O Hf Hf O Hf O Hf O O O O O Hf Hf O O O O O Hf O O O O Hf Hf O Hf O O O O O O O Hf Hf O O Ta O O Ta O O O O B O O O O O O Ta Ta O Ta Ta O O B O", "tags": "11111001100110100000000001110111011111111100100110011011011010110000000121211111112121121212121212212222112111111121222221222111221221112222122211111111111111111111111111", "positions_angstrom": [[2.523, 9.682, 11.186], [6.013, 3.774, 11.701], [0.139, 3.752, 19.392], [1.406, 10.464, 10.323], [3.913, 10.279, 10.619], [8.188, 0.898, 7.057], [1.486, 5.811, 5.408], [7.046, 9.028, 13.211], [1.848, 5.649, 12.368], [5.612, 6.841, 7.405], [10.018, 4.666, 8.667], [8.417, 3.41, 10.411], [9.585, 6.13, 14.034], [2.063, 1.444, 8.028], [5.546, 10.285, 20.236], [3.98, 1.221, 6.079], [5.26, 0.381, 6.65], [0.76, 6.857, 7.723], [5.217, 0.581, 8.251], [10.128, 4.132, 6.161], [8.543, 2.496, 7.384], [6.962, 6.324, 8.203], [1.515, 7.2, 6.317], [6.756, 0.891, 6.245], [4.861, 9.972, 9.359], [1.301, 6.725, 11.292], [9.847, 2.618, 10.628], [1.823, 4.028, 12.156], [9.312, 0.175, 6.083], [6.903, 9.075, 14.863], [8.063, 5.418, 11.964], [2.171, 8.095, 11.184], [3.102, 7.544, 6.531], [2.449, 10.11, 12.762], [3.372, 3.576, 11.924], [7.62, 10.408, 12.633], [6.269, 9.433, 9.969], [0.37, 6.57, 14.955], [5.476, 8.72, 12.917], [9.488, 1.426, 11.668], [6.733, 5.429, 9.618], [4.79, 3.409, 12.762], [1.259, 4.335, 6.122], [4.125, 8.691, 8.666], [1.58, 5.894, 9.927], [7.865, 5.227, 7.338], [2.407, 1.551, 6.398], [8.852, 9.435, 10.528], [8.992, 6.572, 12.584], [0.943, 5.465, 8.544], [9.067, 4.085, 7.416], [7.751, 9.185, 9.366], [0.649, 3.506, 11.114], [0.387, 9.993, 7.947], [9.033, 10.396, 11.832], [1.298, 3.439, 13.536], [1.448, 0.438, 5.702], [4.802, 4.352, 14.096], [4.781, 1.888, 13.393], [7.754, 7.709, 8.636], [10.353, 1.784, 9.313], [8.077, 10.421, 8.402], [7.266, 4.502, 10.897], [4.306, 1.37, 14.901], [0.643, 8.482, 5.765], [5.111, 9.277, 6.326], [0.287, 9.986, 6.324], [4.492, 8.036, 7.209], [2.027, 2.975, 5.664], [0.948, 0.635, 8.948], [1.867, 4.512, 7.625], [5.418, 8.427, 16.734], [8.127, 9.667, 22.908], [8.047, 6.063, 20.796], [4.246, 9.66, 24.394], [0.976, 3.079, 17.081], [0.138, 0.396, 20.694], [5.449, 2.144, 19.034], [8.286, 9.727, 20.787], [5.763, 6.561, 18.024], [1.602, 9.688, 15.862], [5.052, 8.301, 20.432], [0.292, 0.906, 24.005], [3.371, 9.179, 17.062], [7.012, 0.918, 22.625], [1.634, 8.654, 18.07], [9.212, 9.316, 15.742], [5.544, 0.913, 24.018], [0.548, 5.38, 17.544], [2.884, 6.152, 22.914], [0.275, 8.965, 20.419], [1.437, 9.654, 24.432], [5.299, 6.173, 20.217], [4.246, 6.155, 24.396], [3.639, 0.309, 18.029], [1.439, 6.151, 24.433], [2.826, 1.976, 15.233], [6.692, 6.167, 24.446], [1.441, 2.652, 24.432], [2.317, 5.128, 18.44], [4.296, 4.411, 22.43], [0.294, 7.904, 24.009], [4.292, 0.908, 22.433], [0.293, 4.404, 24.008], [6.178, 3.216, 17.166], [3.977, 7.854, 18.753], [4.249, 2.663, 24.387], [7.419, 2.766, 20.801], [1.911, 4.359, 20.175], [8.863, 7.88, 20.052], [1.676, 0.988, 19.79], [1.816, 7.801, 19.866], [9.281, 4.356, 17.209], [3.8, 0.977, 19.842], [9.539, 0.918, 22.421], [6.604, 4.766, 18.526], [9.544, 7.912, 22.425], [4.296, 7.903, 22.436], [9.496, 9.667, 24.379], [5.543, 4.414, 24.02], [8.13, 6.167, 22.914], [2.517, 6.17, 20.863], [7.014, 7.915, 22.628], [6.692, 2.665, 24.44], [6.689, 9.665, 24.438], [6.789, 7.956, 19.303], [6.62, 4.656, 20.49], [9.33, 1.386, 19.652], [1.766, 0.904, 22.617], [9.498, 6.162, 24.387], [3.11, 9.376, 20.743], [8.127, 2.668, 22.91], [2.882, 9.654, 22.915], [-0.128, 0.715, 17.44], [7.136, 1.011, 19.568], [9.14, 8.729, 18.214], [9.541, 4.415, 22.424], [1.77, 7.902, 22.624], [7.014, 4.42, 22.63], [1.766, 4.403, 22.619], [3.074, 2.849, 20.722], [9.5, 2.663, 24.381], [5.545, 7.911, 24.023], [2.882, 2.655, 22.91], [3.322, 7.781, 15.427], [5.596, 6.49, 14.616], [1.058, 9.724, 13.952], [7.911, 2.334, 17.918], [0.138, 6.653, 19.307], [7.544, 8.883, 16.795], [1.085, 5.212, 15.522], [8.02, 7.842, 12.764], [10.166, 9.65, 12.709], [0.088, 7.179, 16.472], [8.727, 3.829, 15.984], [1.012, 7.797, 14.087], [5.105, 5.046, 16.433], [7.449, 7.013, 17.028], [9.573, 3.036, 15.285], [7.423, 3.934, 15.767], [10.214, 6.929, 11.552], [9.848, 2.504, 18.113], [0.058, 9.391, 17.054], [7.131, 10.357, 17.833], [4.943, 8.263, 14.743], [1.012, 2.62, 15.163], [5.323, 1.948, 15.99], [4.238, 10.23, 15.102], [5.176, 5.257, 15.056], [0.444, 0.955, 14.493]]}, "run_times": ["melt and quench of 2 cells with the learned potential PET-MAD, 64 runs (170 atoms): 2,229 to 7,857 s each on 4 vCPUs (AMD EPYC, Intel Xeon).", "r²SCAN relaxation, 128 runs (170 atoms): 117 to 1,176 s each on 16 vCPUs (AMD EPYC, Intel Xeon).", "HSE06 single point, 4 runs (170 atoms): 427 to 1,407 s each on 16 vCPUs (AMD EPYC, Intel Xeon)."]}